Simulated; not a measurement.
{"formula": "CaY2Au6", "space_group": "P6/mmm", "property": "electric field gradients and quadrupole couplings", "method": {"name": "r²SCAN", "program": "dft", "known_error": "These runs use's own PAW data, which differ from the ground state's."}, "notes": ["The gradients are for atoms at rest. Vzz is the tensor's principal value of largest size. A coupling is the size of eQVzz/h, for the isotope's tabulated quadrupole moment Q (Stone, IAEA, INDC(NDS)-0833, 2021).", "Spin–orbit coupling is left out, which can move the gradients at and beside Au. In our tests it moved some heavy elements' by next to nothing, and Bi's in Bi₂Se₃ by over half."], "caution": "Some of these results are doubtful; see the notes after them.", "structure": {"cell": {"a": 8.114, "c": 3.461}, "sites": [["Ca", "1a", 0, 0, 0], ["Y", "2c", "1/3", "2/3", 0], ["Au", "6k", 0.3338, 0, 0.5]], "relaxed_in": "r²SCAN", "starting_structure": "a guess, made by putting other elements into a known structure and scaling its cell"}, "values": {"sites": {"Ca": {"Vzz_1e21_V_per_m2": 0.83, "asymmetry": 0.0, "isotope": "43Ca", "quadrupole_coupling_size_MHz": 0.818, "highest_NQR_line_MHz": 0.175}, "Y": {"Vzz_1e21_V_per_m2": -1.47, "asymmetry": 0.0}, "Au": {"Vzz_1e21_V_per_m2": 33.5, "asymmetry": 0.5, "Vzz_axis": "along c", "isotope": "197Au", "quadrupole_coupling_size_MHz": 443, "highest_NQR_line_MHz": 231}}}, "ground_state": {"method": "r²SCAN", "program": "dft", "energy_above_hull_meV_per_atom": 79, "magnetic_order": "none"}, "notes_on_the_results": {"notes": ["By Löwdin's projections in the DFT code, Au's d orbitals hold 9.70 electrons, and dxy + dx²−y² − (dxz + dyz)/2 − dz² is −0.04, with z along the axis of Vzz. These counts move charge from anions to cations, so they compare only between sites with like neighbours, and to about 0.03 electron. A positive imbalance makes Vzz more positive, but uneven p orbitals, which aren't counted, often outweigh it.", "The gradient at Au is less sure than the known error says. Those of linear gold(I) were 11 to 38% too small, and those of square-planar gold(III) up to 1.9 mm/s off, most of all where the measured one is near zero.", "At Ca and Y, a coarser mesh of k-points may change the gradient by up to a quarter, or by 0.04 × 10²¹ V/m² where it is small."]}, "run_times": {"this_property": ["r²SCAN single point with electric field gradients (9 atoms, 2,400 k-points): 53 s on 4 vCPUs (Intel Xeon).", "r²SCAN single point with electric field gradients on a coarser k-mesh as a check (9 atoms, 1,152 k-points): 67 s on 4 vCPUs (Intel Xeon).", "r²SCAN single point (9 atoms, 504 k-points): 29 s on 4 vCPUs (Intel Xeon).", "Together these used 9.9 vCPU-minutes."]}}